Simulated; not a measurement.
{"formula": "La3PdAu2", "space_group": "Cmmm", "property": "orbital make-up of the electronic states", "method": {"name": "r²SCAN, with Löwdin's projections of the states", "program": "our DFT code", "known_error": "In our tests on 61 crystals, our DFT code and VASP agreed within 0.05 eV on a centre and 1 point on a share nine times in ten, but another choice of orbitals often changes a share by 10 to 60% of itself, and typically moves a centre by 0.1 eV, or by 0.3 for an early metal's d and 0.7 for a metal's p."}, "notes": ["Our DFT code projects the states on free atoms' orbitals, made orthogonal by Löwdin's method, and our own script averages over energy, so counts and shares are approximate.", "A shell's centre is the mean energy of the middle 80% of its filled states, over all its element's atoms, and its marks are the means around their 10% and 90% points. Its count includes its share of the bonds, so a formally empty shell has one too.", "Energies are from the Fermi level, and states are counted down to −12 eV, or −17 for La 5d. A shell may have gaps between its marks, so its centre is a mean and needn't be a level. Weight in a distant band can pull a mark far out, and the centre too.", "Densities of states are of both spins, and are converged to about 5%, except beside narrow peaks and in dips. Those at the Fermi level are averaged over about 0.1 eV, so beside a steep edge they take in its tail.", "The rest of the states lies in shells that aren't named, such as most elements' outer s, or in no orbital, as between the atoms. Most metals' empty p shells aren't projected on, so their neighbours' counts and shares take in part of that weight.", "The d shell of La is wide enough to take in part of the neighbours' states, so its weight in the filled states and at the Fermi level can be too high.", "The f shell of La is empty in the free atom, so its count is mixed in from other states, and its weight in the filled states and at the Fermi level depends much on the projection.", "These states are calculated without spin–orbit coupling, which would split Au 5d."], "values": {"filled_shells": {"La 5d": {"electrons_per_atom": 2.2, "centre_eV": -2.31, "lower_mark_eV": -5.2, "upper_mark_eV": -0.2}, "La 4f": {"electrons_per_atom": 0.2, "centre_eV": -2.07, "lower_mark_eV": -4.9, "upper_mark_eV": -0.1}, "Pd 4d": {"electrons_per_atom": 9.2, "centre_eV": -3.17, "lower_mark_eV": -3.6, "upper_mark_eV": -2.6}, "Au 5d": {"electrons_per_atom": 9.5, "centre_eV": -4.9, "lower_mark_eV": -5.3, "upper_mark_eV": -4.2}}, "states_at_the_fermi_level_per_eV_per_atom": 0.81, "mean_states_per_eV_per_atom_in_ranges_from_the_fermi_level": {"−1.5 to 0 eV": 0.53, "−0.3 to 0 eV": 0.85, "0 to 0.3 eV": 0.84, "0 to 1.5 eV": 1.25}, "shares_at_the_fermi_level_percent": {"La 5d": 60, "La 4f": 8, "Au 5d": 4, "Pd 4d": 4, "the rest": 24}, "states_at_the_fermi_level_per_eV_per_atom_of_its_element": {"La 5d": 0.97, "La 4f": 0.13, "Pd 4d": 0.18, "Au 5d": 0.11}}, "structure": {"cell": {"a": 5.253, "b": 15.977, "c": 7.48}, "sites": [["La", "4k", 0, 0, 0.2509], ["La", "8n", 0, 0.3303, 0.2416], ["Pd", "4i", 0, 0.1515, 0], ["Au", "2b", 0.5, 0, 0], ["Au", "2c", 0.5, 0, 0.5], ["Au", "4j", 0, 0.169, 0.5]], "relaxed_in": "r²SCAN", "starting_structure": "a calculated one from the Alexandria database"}, "ground_state": {"method": "r²SCAN", "program": "our DFT code", "energy_above_hull_meV_per_atom": 77, "magnetic_order": "none"}, "notes_on_the_results": {"notes": ["Within 1.5 eV of the Fermi level the density of states, per eV and atom and averaged over about 0.1 eV, is highest (2.31) at the upper end of that range. Within 1.5 eV of the Fermi level it is lowest (0.17) at the lower end of that range."]}, "run_times": {"this_property": ["Our DFT code, r²SCAN single point with density of states (12 atoms, 245 k-points, 1,521-point k-mesh for the density of states): 97 s on 16 vCPUs (Intel Xeon)."]}}